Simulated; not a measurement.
{"property": "capture of carriers at a defect's level", "host": "Hf₀.₅Zr₀.₅O₂ in hafnia's polar orthorhombic form, with Hf and Zr in alternate (001) planes", "formula": "HfZrO4", "space_group": "Pc", "defect": "Al on a site of Hf next to W on a site of Hf", "symbol": "Al_Hf–W_Hf", "level": "(+2/+1)", "series": ["Capture at the levels of Al_Hf–W_Hf in Hf₀.₅Zr₀.₅O₂ in hafnia's polar orthorhombic form, with Hf and Zr in alternate (001) planes", "Capture at the (+2/+1) level of Al_Hf in Hf₀.₅Zr₀.₅O₂ in hafnia's polar orthorhombic form, with Hf and Zr in alternate (001) planes, alone and with a neighbouring defect", "Capture at the (+2/+1) level of W_Hf in Hf₀.₅Zr₀.₅O₂ in hafnia's polar orthorhombic form, with Hf and Zr in alternate (001) planes, alone and with a neighbouring defect"], "method": "Every value is calculated by DFT, and not measured, in our plane-wave PAW DFT code. Each is under its method's name: the screened hybrid HSE06; DD-r²SCAN, which is r²SCAN with a share of 1/ε∞ = 0.205 of unscreened exact exchange; the middle-range hybrid HISS; or plain r²SCAN, whose gap is too narrow. The cell has 144 sites, on r²SCAN's lattice, with one mean-value k-point and smooth cutoffs centred on 510 eV (HSE06 and HISS) and 540 eV (DD-r²SCAN and r²SCAN). Each charge's start came from a search of many sites, shapes and spins in r²SCAN and HSE06, on an earlier build. HSE06 relaxed those starts. To find two states that a downhill path joins, one charge's structure is then given the other charge and relaxed. Each method relaxed both states at those spins, and followed each along the line through the minima, with closed shells kept unpolarised. Lower electronic states were searched for at both minima's structures, and not at the other points. The points take a looser SCF tolerance than the default, which moved a test's energy by under 0.2 meV. Where the carrier leaves its orbital on the defect, the difference of the two curves is extended as a straight line. Levels have Kumagai and Oba's correction (Phys. Rev. B 89, 195205), and count from that method's own band edges. The ions beyond the cell are added, as a second vibration that a point charge displaces, to the relaxation energies, Huang–Rhys factors, light, barriers and cross-sections. Cross-sections follow Alkauskas, Yan and Van de Walle (Phys. Rev. B 90, 075202), on each method's anharmonic curves. All take HSE06's electron–phonon coupling with the bands within 26 meV of the edge, uncorrected for the cell's charge, and a point charge's Sommerfeld factor at HSE06's harmonic mean mass. That analysis is by our own code. There is no spin–orbit coupling, dispersion term, vibrational entropy or narrowing of the gap by vibrations.", "lab_check": {"result": "This kind missed most of the marks that were set before it was compared with measurements. Only its levels passed. The figures are HSE06's, mostly for Si, Ge and GaN, and no gate oxide or silicon nitride was checked.", "levels": "Passed in HSE06 and DD-r²SCAN, and missed in the other two. 55 of 57 were found, and missed by 0.13 eV on average (10% of the gap), and by up to 0.67. DD-r²SCAN's missed by 0.13, HISS's by 0.18 and r²SCAN's by 0.28. Differences within a host missed by 0.14 eV, which is 90% of their mean size, though those over 0.2 eV had the right sign in 93% of pairs. The only three in oxides (Ga₂O₃ and ZnO) were all about 0.4 eV too shallow (34 to 71% of their depth). HSE06's gaps of GaN and AlN are 8% too narrow, and the other hybrids' 5 to 16% too wide. Oxides' gaps may be further off.", "relaxation_energies": "Missed. 20 were too large by 0.17 eV on average (53% of the measured mean), as an offset and not a factor, and the other hybrids' were larger still. In GaN about 0.07 eV of that comes from how the measured ones are defined. Changes within a host were good to 28%, and those over 0.1 eV had the right sign in 96% of pairs. Ten phonon energies were 37% too low, largely as they leave out the ions beyond the cell.", "light": "Missed. All 16 energies were too low, by 0.45 eV on average (17%; DD-r²SCAN's missed by 12% and HISS's by 11%) and by up to 1.3 in ZnO, though changes over 0.2 eV within a host all had the right sign. Ten widths in GaN were within 11% on average, but their order was unreliable.", "cross_sections": "Missed badly. 30 of 44 got a value. The 16 that release under three times their relaxation energy were off by a median factor of 10, and by up to 10⁵. The other 14 were off by a median factor of about 6,000, and by up to 10¹⁰ or more, nearly all too low, as were all 7 at attractive centres.", "barriers": "Missed. The cross-sections' own had a value for only 11, which missed by 0.02 eV on average, or as much as their size. Of the 16 classical barriers on the curves, 8 were under 0.1 eV, and the rest were 0.12 to 2.3 eV. So a high barrier or a small cross-section here doesn't show that the real capture is slow."}, "known_error": "A random sample, of 69 levels of 25 defects, was repeated in HSE06 in a cell about twice as large, at one k-point. In gaps over 2 eV the levels moved by 0.3% of the gap on average, the relaxation energies by 1.5% of their mean and the barriers by 5% of theirs. In narrower gaps those were 1.3%, 7% and 27%, the last mostly in a few cases. Cross-sections typically moved under twofold, but at worst by over 10⁵ (in Ge). By the later, fuller set of those repeats, about one in nine distances between the minima, and one in seven Huang–Rhys factors, moved by 10% or more. Searching 26 crossings in all coordinates changed their barriers by about 20% of their mean, and lowered 5 by over 0.1 eV. In a small cell, VASP's HSE06 repeated 172 sums of the two relaxation energies to 0.3% of their mean in the wider gaps, and to 0.5% in the narrower. In one more it ended in another electronic state, and was 55% higher. A barrier that rests on an extended curve is rough. Searching 61 defects again, with three times the random moves, found a lower state at 7 of their 183 stable charges (4%).", "definitions": "Q is the mass-weighted distance along the straight line from the higher charge's minimum (x = 0) to the lower's (x = 1). A charge's relaxation energy is its energy at the other's structure above its own minimum. Its phonon energy is from the cell's curvature along Q about that minimum, and its Huang–Rhys factor counts the phonons in its relaxation. A barrier on the curves is the least classical energy at which the two states meet, with the carrier at its band's edge. Tunnelling or a crossing off the line can make a real activation energy far lower, and a repulsive centre's field adds to it. Marcus's is (released − λ)²/4λ, for the mean relaxation energy λ, where the two are within twofold. A capture is inverted if it releases more than the final charge's relaxation energy. Light's energies are vertical ones, between the level and that band's edge. They're given where they lie in the gap and both charges keep the carrier on the defect, and don't show that it glows. A width is at half height, for a Gaussian. It takes one vibration along the line for all those in the cell, and so is narrower than they would give wherever soft and stiff ones both take part. A cross-section is for direct capture by many phonons alone, into one final structure, and is the coefficient over √(3kT/m), with the density-of-states mass. It leaves out capture through excited or hydrogen-like states, other vibrations, Auger capture and light, so a real one can be far larger. The carrier is taken to be in its band, though many oxides trap holes by themselves. A host's atom between the sites, with an empty site beside it, has sometimes just swung aside by about 1 Å, with its bonds whole. A small v is a vacancy.", "notes_with_values_in_HSE06_unless_they_name_another_method": ["In this host HSE06 traps a hole with no defect, about 0.35 eV from its band's edge. So a defect binds one only by as much as its level is deeper than that.", "Some of these results are doubtful; see the notes after them."], "band_gap_eV": {"HSE06": 5.62, "DD-r²SCAN": 6.33, "HISS": 6.49, "r²SCAN": 4.47}, "level_above_valence_band_eV": {"HSE06": 0.77, "DD-r²SCAN": 1.19, "HISS": 1.31, "r²SCAN": 0.14}, "distance_between_the_minima_u½Å": {"HSE06": 3.18, "DD-r²SCAN": 3.29, "HISS": 3.38, "r²SCAN": 2.7}, "longest_move_of_an_atom_Å": {"HSE06": 0.21, "DD-r²SCAN": 0.22, "HISS": 0.24, "r²SCAN": 0.18}, "part_of_each_relaxation_energy_from_ions_beyond_the_cell_eV": 0.29, "states": [{"charge": 2, "net_spin_μB": 1, "structure_in_HSE06": "One Al lies 0.34 Å from a 7-fold site of Hf, with 6 O at 1.91 to 1.97 Å. One W lies on a 7-fold site of Hf, with 7 O at 1.82 to 2.27 Å. Those two atoms are 3.67 Å apart.", "relaxation_is_a_rough_one_from_an_extended_curve_in": "HSE06, DD-r²SCAN and r²SCAN", "relaxation_energy_eV": {"HSE06": 1.26, "DD-r²SCAN": 1.4, "HISS": 1.56, "r²SCAN": 0.96}, "phonon_energy_meV": {"HSE06": 29, "DD-r²SCAN": 30, "HISS": 31, "r²SCAN": 29}, "Huang_Rhys_factor": {"HSE06": 37.0, "DD-r²SCAN": 41.0, "HISS": 45.0, "r²SCAN": 27.0}}, {"charge": 1, "net_spin_μB": 0, "structure_in_HSE06": "One Al lies on a 7-fold site of Hf, with 6 O at 1.89 to 2.13 Å. One W lies on a 7-fold site of Hf, with 7 O at 1.82 to 2.25 Å. Those two atoms are 3.74 Å apart.", "relaxation_energy_eV": {"HSE06": 1.57, "DD-r²SCAN": 1.58, "HISS": 1.65, "r²SCAN": 1.33}, "phonon_energy_meV": {"HSE06": 35, "DD-r²SCAN": 34, "HISS": 34, "r²SCAN": 36}, "Huang_Rhys_factor": {"HSE06": 40.0, "DD-r²SCAN": 41.0, "HISS": 44.0, "r²SCAN": 32.0}}], "electron_capture": {"reaction": "Al_Hf–W_Hf(+2) + e⁻ → Al_Hf–W_Hf(+1)", "centre": "attractive", "energy_released_eV": {"HSE06": 4.85, "DD-r²SCAN": 5.14, "HISS": 5.18, "r²SCAN": 4.33}, "barrier_on_the_curves_eV": {"HSE06": 1.9, "DD-r²SCAN": "over 2.5", "HISS": 2.44, "r²SCAN": 1.71}, "Marcus's_barrier_eV": {"HSE06": 2.08, "DD-r²SCAN": 2.24, "HISS": 1.99, "r²SCAN": 2.22}, "emitted_light_eV": {"HSE06": 3.28, "DD-r²SCAN": 3.56, "HISS": 3.53, "r²SCAN": 3.0}, "its_width_at_0_K_eV": {"HSE06": 0.6, "DD-r²SCAN": 0.59, "HISS": 0.59, "r²SCAN": 0.59}, "doubts_on_the_cross_section": "In HSE06 the capture releases over three times its relaxation energy, where one vibration gives far too little, and other routes usually take over. An attractive centre often captures much faster through its hydrogen-like states.", "direct_multiphonon_cross_section_at_300_K_cm²": {"HSE06": "under 1e-24", "DD-r²SCAN": "under 1e-24", "HISS": "under 1e-24", "r²SCAN": "under 1e-24"}, "in_HSE06": {"coupling_eV_per_u½Å": 0.0093, "coupling_taken_at": "Al_Hf–W_Hf(+2)", "Sommerfeld_factor_at_300_K": 18.0}}, "hole_capture": {"reaction": "Al_Hf–W_Hf(+1) + h⁺ → Al_Hf–W_Hf(+2)", "centre": "repulsive", "energy_released_eV": {"HSE06": 0.77, "DD-r²SCAN": 1.19, "HISS": 1.31, "r²SCAN": 0.14}, "barrier_rests_on_an_extended_curve_in": "HSE06, DD-r²SCAN and r²SCAN", "barrier_on_the_curves_eV": {"HSE06": 0.06, "DD-r²SCAN": 0.01, "HISS": 0.01, "r²SCAN": 0.2}, "Marcus's_barrier_eV": {"HSE06": 0.07, "DD-r²SCAN": 0.02, "HISS": 0.01, "r²SCAN": 0.22}, "absorbed_light_that_frees_the_carrier_eV": {"HSE06": 2.34, "DD-r²SCAN": 2.77, "HISS": 2.96, "r²SCAN": 1.46}, "direct_multiphonon_cross_section_at_300_K_cm²": {"HSE06": 9e-17, "DD-r²SCAN": 5.1e-16, "HISS": 4.7e-16, "r²SCAN": 3e-19}, "its_range_among_the_hybrids_in_decades": 0.8, "in_HSE06": {"coupling_eV_per_u½Å": 0.037, "coupling_taken_at": "Al_Hf–W_Hf(+2)", "Sommerfeld_factor_at_300_K": 0.016, "coefficient_at_300_K_cm³_per_s": 6.6e-10, "cross_section_cm²": {"150 K": 1.7e-17, "450 K": 2e-16}, "its_activation_energy_near_300_K_eV": 0.06}}, "agreement_between_methods": {"the_level_lies": {"in the gap's lower half": "HSE06, DD-r²SCAN, HISS and r²SCAN"}, "the_lower_barrier_on_the_curves_is": {"the hole's": "HSE06, DD-r²SCAN, HISS and r²SCAN"}, "the_electron's_capture_is": {"inverted": "HSE06, DD-r²SCAN, HISS and r²SCAN"}, "the_hole's_capture_is": {"not inverted": "HSE06, DD-r²SCAN, HISS and r²SCAN"}, "range_of_λ_among_the_hybrids_as_percent_of_its_mean": 13}, "atoms_in_HSE06": {"orbital_that_takes_the_carrier": "By Löwdin's projections at x = 0.5 and one k-point, which can make like atoms differ, it has 61% on O5 (mostly p), 17% on O7 (mostly p) and 6% on O13 (mostly p), and 3% on the half of the atoms that is furthest from the defect.", "bonds_and_near_distances_that_change_most_Å_from_+2_to_+1": ["O5–Hf1 2.500 → 2.186", "O5–O7 2.37 → 2.62", "Zr1–O5 2.341 → 2.133", "O6–Al1 1.950 → 2.134", "O14–Zr1 2.236 → 2.393", "Hf1–O16 2.050 → 2.144", "O8–Al1 1.962 → 2.054"], "columns": "atom | place at x = 0, in Å from the defect's middle | move to x = 1, in Å | moments at x = 0 and 1, in μB | Bader charges likewise", "nearest_atoms": ["Al1 | 1.43 1.15 0.12 | -0.06 0.18 -0.10 | 0.01 0.00 | 2.59 2.59", "W1 | -1.43 -1.15 -0.12 | -0.02 0.01 0.00 | 0.00 0.00 | 3.25 3.24", "O1 | -2.28 -2.62 -0.75 | 0.00 -0.01 0.00 | 0.00 0.00 | -1.19 -1.19", "O2 | -0.69 -0.10 -1.45 | -0.03 -0.01 -0.01 | 0.00 0.00 | -1.19 -1.19", "O3 | 1.70 2.16 1.72 | 0.01 0.03 -0.05 | 0.00 0.00 | -1.45 -1.46", "O4 | -2.62 -0.20 1.06 | -0.03 -0.01 0.01 | 0.00 0.00 | -1.28 -1.29", "O5 | 0.42 2.52 -0.81 | -0.13 0.16 0.00 | 0.72 0.00 | -0.98 -1.47", "O6 | 2.48 -0.12 1.17 | -0.01 0.00 -0.02 | 0.00 0.00 | -1.45 -1.42", "O7 | 2.78 2.24 -0.77 | 0.10 -0.01 -0.03 | 0.17 0.00 | -1.36 -1.45", "O8 | -0.06 0.17 0.94 | -0.04 0.04 -0.01 | 0.00 0.00 | -1.41 -1.40", "O9 | 2.06 -0.07 -1.29 | -0.06 0.08 -0.02 | 0.00 0.00 | -1.46 -1.45", "O10 | -0.95 -2.10 1.56 | 0.00 0.01 0.00 | 0.00 0.00 | -1.29 -1.30", "O11 | 0.23 -2.15 -0.73 | 0.00 0.01 0.01 | 0.00 0.00 | -1.30 -1.31", "O12 | -3.10 -0.18 -1.33 | -0.02 -0.02 0.02 | 0.00 0.00 | -1.33 -1.33", "O13 | -2.25 2.19 -0.84 | -0.13 -0.01 -0.01 | 0.05 0.00 | -1.35 -1.37", "Zr1 | 0.88 3.85 -2.68 | -0.04 -0.08 0.13 | 0.00 0.00 | 2.75 2.75", "Hf1 | -1.51 3.90 -0.04 | 0.08 -0.09 -0.05 | 0.01 0.00 | 2.77 2.78", "O14 | 2.44 4.89 -3.91 | 0.03 0.02 0.00 | 0.00 0.00 | -1.38 -1.38", "O15 | 5.49 2.83 -0.85 | 0.04 0.02 0.01 | 0.01 0.00 | -1.38 -1.38", "O16 | -2.84 4.87 1.18 | 0.01 -0.02 -0.02 | 0.00 0.00 | -1.37 -1.39"]}, "curves_in_HSE06": {"columns": "x | Q in u½Å | the cell's energy in eV above its own minimum, of Al_Hf–W_Hf(+2) | of Al_Hf–W_Hf(+1). Brackets mark a point that the curve leaves out, as one charge's electrons are changing their state there or before it, and a dash one that wasn't obtained.", "points": ["-1.50 | -4.77 | 2.620 | (6.983)", "-1.12 | -3.57 | 1.415 | 5.225", "-0.75 | -2.38 | 0.611 | 3.660", "-0.37 | -1.18 | 0.146 | 2.320", "0.00 | 0.00 | 0.000 | 1.281", "0.25 | 0.80 | 0.064 | 0.742", "0.50 | 1.59 | 0.253 | 0.341", "0.75 | 2.39 | 0.551 | 0.089", "1.00 | 3.18 | (0.896) | 0.000", "1.32 | 4.19 | (1.135) | 0.159", "1.61 | 5.13 | – | 0.624", "1.89 | 6.03 | – | 1.429", "2.17 | 6.91 | – | 2.636"]}, "repeats": {"HSE06_in_96_sites_at_one_k_point": {"note": "An atom ended 0.4 Å from its start. A relaxation energy is a rough one, from an extended curve.", "level_above_valence_band_eV": 0.79, "distance_u½Å": 4.39, "relaxation_energies_eV": [1.26, 1.6], "barriers_eV": {"electron": 2.29, "hole": 0.06}}, "HSE06_in_312_sites_at_one_k_point": {"note": "A relaxation energy is a rough one, from an extended curve.", "level_above_valence_band_eV": 0.8, "distance_u½Å": 3.24, "relaxation_energies_eV": [1.25, 1.55], "barriers_eV": {"electron": 1.96, "hole": 0.05}, "cross_sections_at_300_K_cm²": {"electron": "under 1e-24", "hole": 9.6e-17}}}, "host_crystal": {"primitive_cell_Å": ["0.0000 5.0511 0.0000", "-0.0077 0.0000 5.0781", "5.2654 0.0000 -0.0080"], "supercell_matrix": [[-2, 1, -1], [1, -2, -1], [-1, -2, 1]], "nearest_image_Å": 12.5, "means_over_directions_in_r²SCAN": {"optical_permittivity": 4.88, "static_permittivity": 23.6, "mean_longitudinal_optical_phonon_meV": 83}, "masses_of_one_band_and_valley_in_HSE06": {"electron": {"density_of_states": 1.8, "harmonic_mean": 1.8}, "hole": {"density_of_states": 2.5, "harmonic_mean": 1.7}}}, "notes_on_the_results": {"notes_with_values_in_HSE06_unless_they_name_another_method": ["The search for starts, in HSE06 or r²SCAN, met a state well under its own lowest Al_Hf–W_Hf(+2), at this charge or another, in which the host had rearranged further or another defect had formed. That state wasn't taken as a start."]}, "run_times": ["HSE06 relaxation and search for lower electronic states in our DFT code, 3 runs (144 atoms): 28 to 47 s each on one H100.", "HSE06 in our DFT code: both charges' relaxations, the points of both curves, and the searches for lower electronic states, 3 runs (96 to 312 atoms): 203 to 848 s each on one H100.", "HSE06 relaxation of the perfect supercell, and band edges in the primitive cell, in our DFT code, 2 runs (96 to 144 atoms): 12 to 24 s each on one H200.", "HSE06 electron–phonon couplings with the band edges in our DFT code, 2 runs (144 to 312 atoms): 209 to 540 s each on one H100.", "DD-r²SCAN in our DFT code: both charges' relaxations, the points of both curves, and the searches for lower electronic states (144 atoms): 310 s on one H100.", "DD-r²SCAN relaxation of the perfect supercell, and band edges in the primitive cell, in our DFT code (144 atoms): 24 s on one H200.", "HISS in our DFT code: both charges' relaxations, the points of both curves, and the searches for lower electronic states (144 atoms): 357 s on one H100.", "HISS relaxation of the perfect supercell, and band edges in the primitive cell, in our DFT code (144 atoms): 34 s on one H200.", "r²SCAN in our DFT code: both charges' relaxations, the points of both curves, and the searches for lower electronic states (144 atoms): 920 s on 32 vCPUs (Intel Xeon 6975P-C).", "r²SCAN relaxation of the perfect supercell, and band edges in the primitive cell, in our DFT code (144 atoms): 17 s on 32 vCPUs (AMD EPYC).", "HSE06 relaxation of the perfect supercell, and band edges in the primitive cell, in our DFT code (312 atoms): 29 s on one H100.", "HSE06 search for the two states' crossing in all coordinates, in our DFT code (144 atoms): 345 s on one H100.", "two points in the RPA on HSE06's orbitals in our DFT code, in the small cell, 2 runs (96 atoms): 271 to 975 s each on one H100."]}